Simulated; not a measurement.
{"subject": "a clean grain boundary", "material": "W (bcc)", "boundary": "Σ13 (431)[-111] symmetric tilt boundary", "method": "Plane-wave PAW DFT in our DFT code, at 0 K, without vibrations or spin–orbit coupling. The cell is a periodic bicrystal of 40 atoms, with two equivalent boundaries about 13 Å apart. r²SCAN relaxed its atoms (to 0.01 eV/Å, from a shaken start in place of the program's test for saddles) and its third vector, with the other two held at r²SCAN's bulk lattice. The boundary's energy is the bicrystal's excess over the perfect crystal, on the same k-points in the plane. The work of separation is the energy to part one boundary into two faces in the same repeat, so it has no plastic work and no larger reconstruction. The faces are as the cut leaves them, and may keep part of the boundary. r²SCAN relaxed the faces on a coarser mesh, and their energy is on the bicrystal's. The values in PBEsol and RPBE are single points on r²SCAN's structures, scaled evenly to each method's own bulk volume. The bicrystal's mesh has 128 k-points, a Gaussian smearing of 0.15 eV is extrapolated to none, and the smooth cutoff's middle is 450 eV in r²SCAN, 450 eV in PBEsol and 450 eV in RPBE. The search for lower electronic states was on for these energies.", "search": "Potentials only proposed the structures. 2,739 trials, many with annealing, varied the grains' slide and the boundary's number of atoms, in repeats of up to 3 coincidence cells. Most ran on the learned potential NEP89, and the learned potential PET-MAD ranked the best. The first two searches, which were independent, ended on the same energy. r²SCAN relaxed 2 candidates, and this is the lowest that ended soundly, or the simplest within 0.003 J/m² plus 0.7% of it. The cut is the weakest that the potential found among 18 flat and wavy ones.", "lab_check": "This sort missed its lab check, of clean boundaries in metals. The median of three of our higher-energy boundaries stood for a polycrystal. The energies were measured hot, and ours are at 0 K. Works of separation are unchecked.", "our_tests": "These are of samples from all our crystals. Of 62 boundaries searched again, about three times as long and from other seeds, 4 fell by 3 to 5% in energy and no other by over 1%. In 30, grains 1.7 times as thick changed the energy by 1.3% on average (at most 6.5%), and the excess volume by 0.03 Å (10% of its mean). Relaxing 13 again, with no symmetry and the program's own tolerances and test for saddles, left 12 within 0.5%, while one grain of the other transformed. On six, VASP's r²SCAN was within 3% of our DFT code's in the work of separation, and in the energy within 4%, or 0.003 J/m² for a twin of 0.02.", "geometry": {"relation": "The upper grain is the lower one turned by 180° about the boundary's normal.", "disorientation_deg": 27.8, "lower_grain's_directions": {"x": "[-111]", "y": "[2-57]"}, "r²SCAN_lattice_constants_A": [3.169, 3.169, 3.169], "in_series": ["symmetric tilt about [-111], at 27.8° (the tilt angle, which is 0° on (110))"]}, "boundary_energy_J_m2": {"r²SCAN": 2.544, "PBEsol": 2.451, "RPBE": 2.267}, "work_of_separation_J_m2": {"r²SCAN": 5.02, "PBEsol": 5.19, "RPBE": 4.35}, "agreement": "The methods agree on the sign of the boundary's energy, and span 11% of r²SCAN's value. The methods agree on the sign of the work of separation, and span 17% of r²SCAN's value.", "r²SCAN_form": {"about": "A bond joins atoms within 3.83 Å. An atom is disturbed if its nearest shells, of twelve or more atoms, lie, as a root mean square, over a tenth of the shortest bond from their places in either grain. A hole's radius is the distance from its middle to the nearest nucleus. Counts are for one boundary.", "excess_volume_A3_per_A2": 0.31, "repeat_in_coincidence_cells": 1, "repeat's_area_A2": 25.6, "the_boundary's_plane_is": "a glide plane", "disturbed_atoms_per_nm2": 31.2, "net_bonds_missing_per_nm2": 7.8, "bonds_cut_in_separation_per_nm2": 54.7, "shortest_distances_A": {"bicrystal": {"W–W": 2.54}, "bulk": {"W–W": 2.74}}, "roomiest_hole's_radius_A": {"bicrystal": 2.1, "bulk": 1.77}}, "r²SCAN_sites": {"about": "The 5 most disturbed of the boundary's unlike sites, and then the bulk's.", "columns": ["element", "height_over_the_boundary_A", "in_each_repeat", "bonds", "shortest_bond_A", "mean_bond_A", "voronoi_volume_A3", "bader_charge_e"], "rows": [["W", 0.62, 2, 12, 2.54, 2.88, 16.1, -0.19], ["W", 0.95, 2, 15, 2.72, 3.09, 18.2, 0.12], ["W", 2.37, 2, 13, 2.57, 2.92, 16.6, 0.01], ["W", 1.76, 2, 14, 2.54, 3.01, 16.8, -0.01], ["W", 2.98, 2, 14, 2.69, 2.92, 15.9, 0.02], ["W", "bulk", null, 14, 2.74, 2.93, 15.9, 0.0]]}, "r²SCAN_other_forms": [{"repeat_in_coincidence_cells": 1, "boundary_energy_J_m2": 2.933, "excess_volume_A3_per_A2": 0.31}], "r²SCAN_structure": {"about": "The relaxed bicrystal, in Cartesian Å. One boundary lies at z = 12.74, and the other at about 0.", "cell": [[2.744, 0.0, 0.0], [0.915, 9.329, 0.0], [0.0, 0.0, 25.476]], "atoms": ["W 3.29 6.34 0.62", "W 2.52 8.93 0.95", "W 0.81 2.22 1.76", "W 2.47 4.63 2.37", "W 1.57 7.19 2.98", "W 2.53 0.35 3.51", "W 1.61 2.86 4.22", "W 0.68 5.38 4.83", "W 2.50 7.90 5.43", "W 0.69 1.07 6.03", "W 2.51 3.60 6.70", "W 1.61 6.10 7.30", "W 3.44 8.61 7.91", "W 1.60 1.80 8.52", "W 0.67 4.32 9.23", "W 2.55 6.80 9.76", "W 0.73 0.03 10.37", "W 2.39 2.45 10.98", "W 1.59 5.06 11.79", "W 0.83 7.66 12.12", "W 0.37 2.99 13.36", "W 1.14 0.40 13.68", "W 2.85 7.11 14.49", "W 1.19 4.69 15.11", "W 2.09 2.14 15.71", "W 1.13 8.98 16.25", "W 2.05 6.47 16.96", "W 2.98 3.94 17.57", "W 1.16 1.43 18.17", "W 2.97 8.26 18.77", "W 1.15 5.73 19.44", "W 2.05 3.23 20.04", "W 0.22 0.72 20.65", "W 2.06 7.53 21.26", "W 2.99 5.01 21.96", "W 1.11 2.53 22.50", "W 2.93 9.30 23.11", "W 1.27 6.88 23.72", "W 2.06 4.26 24.53", "W 2.83 1.67 24.85"]}, "run_times": ["search for the boundary's low forms, on the learned potential NEP89 (in LAMMPS) and the learned potential PET-MAD, 2 runs: 447 to 485 s each on 16 vCPUs (AMD EPYC).", "r²SCAN relaxation of the bulk, in our DFT code (1 atoms): 18 s on 16 vCPUs (AMD EPYC).", "r²SCAN relaxation of one form of the boundary, with single points of it and of the perfect crystal, in our DFT code, 2 runs (40 atoms): 107 to 163 s each on 16 vCPUs (AMD EPYC).", "search for the boundary's lowest vacancy and self-interstitial, on the search's potentials (160 atoms): 64 s on 16 vCPUs (AMD EPYC).", "r²SCAN relaxation of the boundary's supercell, in our DFT code, 2 runs (160 atoms): 61 to 202 s each on 16 vCPUs (AMD EPYC).", "search for the weakest cut, on the learned potential PET-MAD (40 atoms): 31 s on 16 vCPUs (AMD EPYC).", "r²SCAN relaxation and single point of the cleaved cell, in our DFT code (40 atoms): 305 s on 16 vCPUs (AMD EPYC).", "r²SCAN single points of the bicrystal and the perfect crystal, in our DFT code, 2 runs (40 atoms): 292 to 322 s each on 16 vCPUs (AMD EPYC).", "PBEsol relaxation of the bulk, in our DFT code (1 atoms): 13 s on 16 vCPUs (AMD EPYC).", "PBEsol single points of the bicrystal and the perfect crystal, in our DFT code (40 atoms): 174 s on 16 vCPUs (AMD EPYC).", "PBEsol single point of the cleaved cell, in our DFT code (40 atoms): 277 s on 16 vCPUs (Intel Xeon).", "RPBE relaxation of the bulk, in our DFT code (1 atoms): 14 s on 16 vCPUs (AMD EPYC).", "RPBE single points of the bicrystal and the perfect crystal, in our DFT code (40 atoms): 134 s on 16 vCPUs (AMD EPYC).", "RPBE single point of the cleaved cell, in our DFT code (40 atoms): 219 s on 16 vCPUs (AMD EPYC)."]}